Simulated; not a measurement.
{"formula": "Mg2MnO4", "space_group": "P4_122", "property": "Bader charges", "method": {"name": "r²SCAN+U (U = 1.7 eV on Mn), with Bader's analysis of the density", "program": "our DFT code", "known_error": "In our tests on over 100 crystals, our DFT code's and VASP's mean charges of an element differed by 0.01 e in the median, and by about 0.3 e at most, in perchlorates, where our DFT code's match a calculation with all the electrons."}, "notes": ["Sites are numbered by element in the order of the structure's list, and are given only where an element's atoms differ by 0.05 e or more.", "A Bader charge is not an oxidation state: in a salt it's usually smaller, and in an alloy it also counts how the atoms share the space.", "Our own script averages the atoms' charges, and gives any maximum of the density on a bond between two like atoms of a non-metal or metalloid to those atoms.", "The remaining notes are on the crystal's structure and ground state.", "In our tests on oxides, the gap in r²SCAN with a U missed measured ones by 0.5 eV on average, and was about as often too wide as too narrow.", "r²SCAN+U can choose the wrong magnetic order, or give one to a crystal that really has none."], "caution": "The crystal's structure or ground state is in some doubt; see the notes after the results.", "structure": {"cell": {"a": 5.904, "c": 8.231}, "sites": [["Mg", "4a", 0, 0.2527, 0], ["Mg", "4c", 0.2496, 0.2496, 0.375], ["Mn", "4b", 0.5, 0.2506, 0], ["O", "8d", 0.0334, 0.2684, 0.7495], ["O", "8d", 0.2657, 0.4827, 0.9817]], "relaxed_in": "r²SCAN+U (U = 1.7 eV on Mn)", "starting_structure": "a guess, made by putting other elements into another crystal's structure, and relaxing or resizing it with learned potentials"}, "values": {"mean_charges_e": {"Mg": 1.75, "Mn": 2.01, "O": -1.38}, "charges_of_unlike_sites_e": {"O1": -1.44, "O2": -1.32}, "mean_basin_volumes_Å3": {"Mg": 4.8, "Mn": 6.6, "O": 13.9}}, "ground_state": {"method": "r²SCAN+U", "program": "our DFT code", "energy_above_hull_meV_per_atom": 0, "magnetic_order": "ferromagnetic", "kind_of_order_is_decided_in_this_method": false}, "notes_on_the_results": {"notes": ["The remaining notes are on the crystal's structure and ground state.", "The magnetic order is undecided, since the lowest states are too close to rank with confidence.", "The gap depends on the order: in r²SCAN+U and on the same k-points, another state, with opposed spins and no net moment, has a gap that is 0.23 eV wider."]}, "run_times": {"this_property": ["Our DFT code, r²SCAN+U single point with Bader charges (28 atoms, 192 k-points, spin-polarised): 43 s on 16 vCPUs (AMD EPYC)."]}}